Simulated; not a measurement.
{"formula": "Ag2GaBO4", "space_group": "I-4", "property": "point defect", "of": {"defect": "Si on Ga's site"}, "method": {"name": "DD-RSH-CAM supercell at one k-point, with the atoms held where r²SCAN left them after a search in PBEsol, and corrected for its size", "program": "VASP 6.6.1, with our DFT code for the band gap and the permittivities, and pydefect 0.10.1 for the correction", "known_error": "Seventeen donors' levels were 0.19 eV from measured ones on average, but the six deeper than 0.1 eV were 0.4 off and the worst 1.7."}, "notes": ["Charges from +1 to −1 were calculated, in a supercell of 64 atoms whose images lie 9.8 Å apart. There, at one mean-value k-point, away from Γ, VASP relaxed ten defect structures with PBEsol, and then, with r²SCAN, the best at each charge that the defect held. A relaxation stops, often at its first step in the second functional, once it is predicted to gain under 4 meV more in the first or 8 meV in the second, and that gain is counted. One that runs out of steps may have up to 50 meV left. The size correction (after Kumagai and Oba) uses a static permittivity of 10.7 to 11.7 by axis.", "Only the nearest neighbours are listed, so longer bonds may be left out.", "The remaining notes are on the crystal's structure and ground state.", "r²SCAN puts Cu's and Ag's filled d levels too high, so such a compound's gap is typically 0.8 to 1.5 eV too narrow, and can close."], "caution": "Some of these results are doubtful; see the notes after them.", "values": {"host_band_gap_eV": 3.21, "stable_charges": [1, 0], "transition_levels": [{"charges": "+1/0", "above_valence_band_eV": 3.17, "below_conduction_band_eV": 0.04, "kind": "shallow donor"}]}, "structure": {"cell": {"a": 4.894, "c": 7.507}, "sites": [["Ag", "2a", 0, 0, 0], ["Ag", "2c", 0, 0.5, 0.25], ["Ga", "2b", 0, 0, 0.5], ["B", "2d", 0, 0.5, 0.75], ["O", "8g", 0.1277, 0.2842, 0.6385]], "relaxed_in": "r²SCAN", "starting_structure": "a calculated one from the Alexandria database"}, "ground_state": {"method": "r²SCAN", "program": "our DFT code", "energy_above_hull_meV_per_atom": 77, "magnetic_order": "none"}, "notes_on_the_results": {"notes": ["VASP then ran DD-RSH-CAM on three of the defect's structures and on the perfect cell, with the atoms held. Those are the states that were stable in r²SCAN or might become so, and the hybrid hasn't tested any other charge. The valence-band top is the perfect cell's highest level, moved by r²SCAN's step from its k-point to the true top, and the gap of 3.2 eV is DD-RSH-CAM's by our DFT code. DD-RSH-CAM's share of exact exchange falls from 100% at short range to 22% at long range, which is the inverse of the crystal's electronic permittivity, and is half way between at 0.3 Å.", "As the Fermi level rises through the gap, the defect's charge goes from +1 to 0. (+1/0) is shallow: no deeper state of its electron was found, and a hydrogen-like model with a calculated band mass of 0.32 free-electron masses binds it by roughly 0.036 eV. No negative state was found to be stable in the gap.", "Counting from the valence-band top, the study from r²SCAN's energies, in HSE06's gap of 2.1 eV, has (+1/0) shallow, about 0.036 eV from the conduction-band bottom by a hydrogen-like model.", "At a charge of +1, it has 4 O at 1.65 Å, where Ga had 4 O at 1.85 Å.", "In DD-RSH-CAM some of the charge is in a band at a charge of 0, so that state is left out.", "At a charge of −1 the extra electrons spread widely from each of the search's usual starting structures that settled in PBEsol, whose conduction band lies too low. So three distorted starting structures were relaxed again at a k-point where that band lies 0.88 eV higher. The lowest structure that kept those electrons localised was relaxed in r²SCAN at the usual k-point, and kept them there too.", "These further numbers aren't settled. A state at a charge of 0 isn't counted, since some of the charge is in a band. If it is counted, then by DD-RSH-CAM's own states, at +1, 0 and −1, (+1/0) lies 0.21 eV inside the conduction band. The energy of so spread an electron depends on the cell. At its one k-point, the perfect crystal's lowest empty level lies 0.92 eV above the conduction-band bottom, and the electron gains up to 0.44 eV by exchange with itself.", "A shallow level's depth isn't the hybrid's own, since the model takes its mass and permittivity from the study in r²SCAN. In our tests on nine oxides of Zn, Cd or main-group metals, DD-RSH-CAM's gap was always wider than the measured one, by 0.7 eV on average. So this gap may be too wide, and levels may lie nearer one edge or both than is given."]}, "run_times": {"this_property": ["Our DFT code, r²SCAN DFPT permittivity and Born charges with their ground state (8 atoms, 245 k-points, further k-points of its own for the field's response): 79 s on 4 vCPUs (Intel Xeon Platinum 8488C).", "Our DFT code, RPA@r²SCAN dielectric matrix at one q-point with its ground state (8 atoms, 9 k-points, 807 empty bands, 150 eV screening cutoff): 12 s on 4 vCPUs (AMD EPYC).", "Our DFT code, DD-RSH-CAM single point (8 atoms, 6×6×6 k-mesh): 44 s on 16 vCPUs (Intel Xeon 6975P-C).", "Our DFT code, DD-RSH-CAM's screened stand-in single point with band energies (8 atoms, 6×6×6 k-mesh, bands at 2 k-points): 51 s on 16 vCPUs (Intel Xeon).", "Our DFT code, r²SCAN single point (8 atoms, 5×5×5 k-mesh): 5 s on 4 vCPUs (Intel Xeon 6975P-C).", "Our DFT code, HSE06 single point with band energies (8 atoms, 6×6×6 k-mesh, bands at 2 k-points): 30 s on 16 vCPUs (AMD EPYC).", "Our DFT code, r²SCAN single point with band energies (8 atoms, 6×6×6 k-mesh, bands at 4 k-points): 11 s on 4 vCPUs (Intel Xeon Platinum 8175M).", "Our DFT code, r²SCAN DFPT Γ-point phonons, permittivity and Born charges with their ground state (8 atoms, 245 k-points, further k-points of its own for the field's response): 1.9 min on 4 vCPUs (Intel Xeon 6975P-C).", "pydefect, finite-size charge corrections, 12 runs: 2 to 3 s each on 4 vCPUs (AMD EPYC), summing to 28 s.", "Its runs, timed or not, include those on the perfect crystal, and the semilocal search for the defect's structures."]}}